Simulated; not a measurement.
{"formula": "CsI", "space_group": "Pm-3m", "property": "the optical frequencies, with the atoms that move in each", "method": {"name": "lattice dynamics at Γ, starting from the crystal as relaxed in optB88-vdW", "program": "VASP 6.6.1", "run_in": "optB88-vdW", "as_run": ["VASP calculated the vibrations at Γ from displacements in optB88-vdW, for the relaxed crystal."], "in_general": "The harmonic frequencies at the zone centre of the primitive cell are calculated in the ground state's own method and magnetic order, for a metal or an insulator. They leave out the longitudinal shift, anharmonicity and the rest of the zone, so they can't show that a crystal is stable. Against 15 or more crystals' measurements, r²SCAN's and HSE06's highest frequency was typically 2 or 3% off, more if soft. Our DFT code gives the force constants, or VASP the forces on displaced atoms, from which our own scripts take them. The scripts impose the crystal's symmetry and the acoustic sum rule, and find the modes."}, "notes": ["VASP calculated the vibrations at Γ from displacements in optB88-vdW, for the relaxed crystal."], "values": {"lowest_optical_vibration_at_Γ_in_cm⁻¹": 64, "highest_vibration_at_Γ_without_the_longitudinal_shift_in_cm⁻¹": 64}, "structure": {"cell": {"a": 4.547}, "sites": [["Cs", "1a", 0, 0, 0], ["I", "1b", 0.5, 0.5, 0.5]], "relaxed_in": "optB88-vdW", "starting_structure": "a measured one from the Crystallography Open Database"}, "notes_on_the_results": {"notes": ["Optical vibrations at Γ in cm⁻¹: 64 (×3). Its kinetic energy is 51% I and 49% Cs. In a polar crystal these are the transverse frequencies.", "Each element's frequency in cm⁻¹, if one of its atoms moved in every primitive cell, all in step, with the other atoms held, as a root mean square over sites and directions: Cs 45 and I 46. The root mean square of all the frequencies at Γ, with the three acoustic ones as zero, is 45 cm⁻¹."]}, "run_times": {"this_calculation": ["VASP, optB88-vdW forces in one displaced cell for Γ phonons, 2 runs (2 atoms, 5×5×5 k-mesh): 31 s each on 16 vCPUs."]}}